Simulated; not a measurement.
{"formula": "WO2", "space_group": "P4_2/mnm", "property": "electron–phonon coupling and superconductivity", "method": {"name": "An attempt at harmonic phonons and their coupling to the electrons by linear response in PBEsol, with spin–orbit coupling, and then at the isotropic Eliashberg equations, with an assumed μ* of 0.13, the conventional value (arXiv:cond-mat/9604124), which we take at the phonons' root mean square energy", "program": "dft"}, "notes": ["The second relaxation has no spin–orbit coupling.", "It's in PBEsol since the DFT code's linear response in r²SCAN doesn't take spin–orbit coupling."], "caution": "Some of these results are doubtful; see the notes after them.", "values": {"electron_phonon_coupling_lambda": null, "superconducting_temperature_K": null}, "structure": {"cell": {"a": 4.965, "c": 2.676}, "sites": [["W", "2a", 0, 0, 0], ["O", "4f", 0.2798, 0.2798, 0]], "relaxed_in": "r²SCAN", "starting_structure": "a calculated one from the Materials Project"}, "ground_state": {"method": "r²SCAN", "program": "dft", "energy_above_hull_meV_per_atom": 88, "magnetic_order": "none"}, "notes_on_the_results": {"notes": ["No value is given. In PBEsol it has an imaginary harmonic phonon, of 23.9i meV at q = (0, 0, 0.5) in the reciprocal axes of the cell that is given. The crystal may distort, or be held by its atoms' own motion, or the functional may be wrong. Over the two modes of that frequency, W has 72% of the atoms' mean square displacement and O 28%. That displacement is 72% along c and 28% in the plane of a and b. Of the mean square motion between W and its nearest neighbours (O), 11% is along the bonds and the rest across them. The run stops at the first phonon past about 2.5i meV, so any that it hadn't reached may be more strongly imaginary. There were 2 runs, in which the phonons' mesh, the k-points and the Fermi surface's mesh stood for supercells of the following widths. At 13, 27 and 80 Å, some phonons came out imaginary between the calculated wavevectors, and λ was 0.63. At 15, 30 and 99 Å, a calculated phonon was imaginary, at 23.9i meV. The last run that gave numbers is the one at 13, 27 and 80 Å.", "The run's numbers follow all the same. They may be far off.", "The DFT code relaxed the crystal again in PBEsol, where its volume is 0.6% smaller. Linear response gave its harmonic phonons and their coupling to the electrons, with spin–orbit coupling, on a mesh that stands for a supercell 13 Å wide. The electrons' smearing of 0.4 eV, with which the phonons were calculated, can hide a weak charge-density wave. For the sums over the Fermi surface, the phonons and their coupling were interpolated onto a much denser mesh.", "Coupling: λ = 0.63, with 0.24 states per eV per atom at PBEsol's Fermi level. The density of states is averaged over much less than 0.1 eV, and a mean over that range differs from it. The phonons that couple have a logarithmic mean of 14.5 meV and a root mean square of 34.0 meV, so λ⟨ω²⟩ = 735 meV². That product goes inversely as the mass of the atoms that move, so it weighs light atoms most, and compares the strength of scattering only between crystals of like masses. The highest phonon is 91.6 meV.", "Phonons under 11.6 meV give half of λ. By wavevector, the 8% of the zone that couples most strongly gives half. The three lowest of the 18 branches give 66%. By the atoms that move, W gives 0.46 and O gives 0.18.", "Transition: the isotropic Eliashberg equations give 2.5 K with an assumed repulsion of μ* = 0.13 at the phonons' root mean square energy, 3.6 K with 0.10 and 1.6 K with 0.16. McMillan's formula gives 3.3 K, and Allen and Dynes's 3.4 K.", "The anisotropic equations, which let the gap vary over the Fermi surface as it can in a clean crystal, and follow the density of states away from the Fermi level, give 5.2 K. At a quarter of that temperature, the middle 90% of the states at the Fermi level have gaps of 0.12 to 1.05 meV, a spread of 183% of their mean.", "The coupling makes the electrons 1 + λ = 1.63 times as heavy, and with that their heat capacity over the temperature is γ = 2.79 mJ/(mol K²) per formula unit. The bands alone give a plasma energy of E = 3.6 eV and a Fermi speed of v = 0.47 × 10⁶ m/s, in the mean over directions. Without defects, the London penetration depth is then ħc√(1 + λ)/E = 71 nm. Mitrović's fit gives a superconducting gap of Δ = 0.38 meV for the isotropic transition, and so a coherence length of ħv/(πΔ(1 + λ)) = 158 nm.", "With an eighth of the points on the mesh for the Fermi surface, λ comes out 2% lower, and the transition within 0.1 K. The full mesh's density of states is within 3% of the converged one. These numbers are from the run at 13, 27 and 80 Å. The phonons were calculated directly at none of the wavevectors that would double the primitive cell, so an instability there could be missed. The usual correction of the interpolated phonons, from the Fermi surface's mesh, couldn't be had, so they are interpolated plainly, which can put λ a fifth or more off.", "The remaining notes are on the crystal's structure and ground state.", "The crystal's relaxation moved far from the starting structure.", "The crystal lies 88 meV per atom above another structure of this formula, one from the Materials Project in space group Pnma."], "on_the_method": {"known_error": "In our tests on 11 heavy superconductors it gave 0.4 to 3.4 times the measured transition temperatures, and typically 0.8 times. Those runs had passed the checks that this one failed."}}, "run_times": {"this_property": ["PBEsol single point, 2 runs (6 atoms): 4 s (160 k-points) and 8 s (1,274 k-points) on 4 vCPUs (AMD EPYC).", "PBEsol relaxation, 2 runs (6 atoms, 5 steps): 8 s (576 k-points) and 12 s (1,274 k-points) on 4 vCPUs (AMD EPYC).", "PBEsol+SOC DFPT electron–phonon coupling with its ground state, Boltzmann resistivity and Eliashberg equations (6 atoms, 360 k-points, 45-point q-mesh, 9,720-point fine k- and q-mesh): 67 min on 60 vCPUs (Intel Xeon).", "PBEsol+SOC DFPT electron–phonon coupling with its ground state, Boltzmann resistivity and Eliashberg equations, stopped early after an imaginary phonon (6 atoms, 432 k-points, 54-point q-mesh): 11 min on 60 vCPUs (Intel Xeon).", "Together these used 78 vCPU-hours."]}}